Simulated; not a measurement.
{"film": "amorphous Sc₂O₃", "guest": "Sb", "charge": "+3", "method": "Plane-wave PAW DFT in our DFT code, at Γ, in fixed periodic cells with one added atom of the guest. Many starts were proposed by a learned potential, and r²SCAN found every structure here, with a cutoff of 330 eV, coarse grids and a held total spin. Energies are single points at those structures, with a free spin and the program's search for lower electronic states, in r²SCAN, r²SCAN+rVV10 and PBEsol at 570 eV, and in HSE06 and DD-PBE0 at 510 eV. (The cutoffs are smooth, and the program's warnings quote their upper ends, 10% higher.) Another method may prefer another site, spin or path than r²SCAN's. DD-PBE0 is PBE0 with 1/ε∞ of exact exchange, here 0.23. A full shell with a wide gap was tested for a magnetic state only in r²SCAN. There is no spin–orbit coupling, and no thermal or zero-point term. A cell's highest filled and lowest empty Kohn–Sham levels are given where they lie at the guest, shifted for its images, which can put them outside the gap.", "cells": "The film is modelled by 6 periodic cells, with no surface, which were chosen from 11 for a low energy and a wide gap. First the learned potential PET-MAD-S 1.6 quenched them from the melt at a median rate of about 300 K/ps, with springs to keep hot anions from pairing. r²SCAN, in an earlier build of our DFT code, then aged each by keeping whichever of over 100 local disturbances lowered it, and r²SCAN+rVV10 relaxed it to zero stress. This record uses 1 of them. Cell 2 is left out, as its film partly crystallised during the searches.", "check_against_measurements": "This film and charge haven't been checked. In the method's main check, which it missed, singly charged ions' barriers in SiO₂ and As₂Se₃ were about a quarter too low. Six looser comparisons were from 56% too low to 31% too high, and four disputed or doubtful measurements were missed by factors of 2 to 9.", "known_errors": "Cells' barriers scatter by a median 21% of their mean. A missed chain leaves a barrier too high, and a missed site too low. Searched twice as hard from another seed, 11 barriers under 2.8 eV moved by a mean of 7% (37% at worst). Higher ones are usually too high: 11 moved by a mean of 12% (39% at worst), mostly downwards. The RPA, at r²SCAN's structures, differed from 113 full shells' barriers by a mean of 4%, and VASP's r²SCAN from 14 barriers by 1%. In cells four times as large, 9 barriers at charge +1 moved by a mean of 1.4%, and 3 other saddles weren't found again. Real films have rarer and deeper traps, and other defects, than a few small cells do.", "film_alone": {"atoms_in_a_cell": {"O": 63, "Sc": 42}, "density_g_per_cm3": 3.89, "r²SCAN_permittivity_at_Γ_as_a_median_of_three_cells": {"static": 20.17, "optical": 4.29}, "gap_at_Γ_eV": {"r²SCAN": 4.3, "r²SCAN+rVV10": 4.28, "PBEsol": 3.77, "HSE06": 5.52, "DD-PBE0": 6.09}}, "definitions": "A cell's barrier is the highest top on the lowest chain of hops found that takes the guest from its lowest site to a site at least 10 Å away, and counts from the lowest site. The search, in r²SCAN, pulled the guest from the low sites in many directions, ran elastic bands between some of them, converged the saddles that mattered, and relaxed to both sides of each. The other methods were run only at the first site and r²SCAN's one or two highest tops, so they can miss their own highest. It's that atom's own barrier, with no field and no other defect. The charge is the whole cell's, and the barrier has no correction for its images. The film's strain energy is that of its atoms as they stand, with the guest taken away, over the untouched film. Its lasting change compares the last site with the first, each emptied and relaxed. Two of the film's atoms count as bonded up to 0.33 Å over their covalent radii's sum, unless both are Si, Ge, B or P and they share two or more N, O or C neighbours. A bond is listed as broken or made only if their distance also changes by over 0.5 Å, and a metal's contacts with metals, Si or Ge aren't listed.", "this_charge's_mean_energy_over_the_stablest_at_mid-gap_eV": {"r²SCAN": 0.0, "HSE06": 0.0}, "methods_spread_percent_of_r²SCAN's": 10, "rates": {"about": "log₁₀ of the rate a second of such a move, from each method's mean barrier, with an assumed prefactor of 10¹³ a second, no field, and the film and the charge unchanged. An error of 0.2 eV is 1.5 powers of ten at 400 °C.", "100 °C": {"r²SCAN": -54.0, "r²SCAN+rVV10": -54.5, "PBEsol": -47.5, "HSE06": -51.7, "DD-PBE0": -51.8, "r²SCAN's_slowest_and_fastest_cells": [-54.0, -54.0]}, "400 °C": {"r²SCAN": -24.1, "r²SCAN+rVV10": -24.4, "PBEsol": -20.5, "HSE06": -22.9, "DD-PBE0": -22.9, "r²SCAN's_slowest_and_fastest_cells": [-24.2, -24.2]}}, "doubts": ["Some of these results are doubtful; see the notes after them."], "notes_on_the_results": {"doubts": ["The search in cell 1 was still finding lower chains or sites near its end."]}, "run_times": ["further relaxations at one charge, in r²SCAN at the searches' cutoff, in our DFT code (106 atoms): 67 s on one H100.", "a stretch of the search for hops, in r²SCAN at the searches' cutoff, in our DFT code, 2 runs (106 atoms): 336 to 1,439 s each on one H100.", "searches for saddles and their ends with a learned potential, and not DFT, 2 runs (106 atoms): 388 to 614 s each on one shared H100.", "saddles from proposed paths, in r²SCAN at the searches' cutoff, in our DFT code (106 atoms): 139 s on one H100.", "bands that could complete a lower chain, in r²SCAN at the searches' cutoff, in our DFT code (106 atoms): 83 s on one H100.", "single points in r²SCAN, with the search for lower states, in our DFT code, 4 runs (105 to 106 atoms): 218 to 623 s each on 8 vCPUs (AMD EPYC 9755).", "single points in r²SCAN, then r²SCAN+rVV10, then PBEsol, with the search for lower states, in our DFT code, 2 runs (106 atoms): 152 to 166 s each on 8 vCPUs (AMD EPYC 9755).", "single points in HSE06, then DD-PBE0, with the search for lower states, in our DFT code, 2 runs (106 atoms): 16 to 17 s each on one H100.", "relaxations of the film with the guest taken out, in r²SCAN at the searches' cutoff, in our DFT code (105 atoms): 520 s on 4 vCPUs (AMD EPYC 9755)."]}